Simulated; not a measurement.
{"formula": "Zr2MnAl3", "space_group": "P6_3/mmc", "property": "Bader charges", "method": {"name": "r²SCAN, with Bader's analysis of the density", "program": "our DFT code", "known_error": "In our tests on over 100 crystals, our DFT code's and VASP's mean charges of an element differed by 0.01 e in the median, and by about 0.3 e at most, in perchlorates, where our DFT code's match a calculation with all the electrons."}, "notes": ["Sites are numbered by element in the order of the structure's list, and are given only where an element's atoms differ by 0.05 e or more.", "A range is over the atoms of one site, which the magnetic order or its distortion makes unlike.", "A Bader charge is not an oxidation state: in a salt it's usually smaller, and in an alloy it also counts how the atoms share the space.", "Our own script averages the atoms' charges, and gives any maximum of the density on a bond between two like atoms of a non-metal or metalloid to those atoms.", "Electrons between the atoms, as in an electride, count as an atom's unless the density has a maximum there.", "The remaining notes are on the crystal's structure and ground state.", "r²SCAN can give a metal moments that are too large, or that the real one lacks, and can choose the wrong order."], "caution": "The crystal's structure or ground state is in some doubt; see the notes after the results.", "values": {"mean_charges_e": {"Zr": 1.06, "Mn": -0.94, "Al": -0.39}, "charges_of_unlike_sites_e": {"Al": {"from": -0.41, "to": -0.36}}, "mean_basin_volumes_Å3": {"Zr": 17.1, "Mn": 19.1, "Al": 17.3}}, "structure": {"cell": {"a": 5.32, "c": 8.573}, "sites": [["Zr", "4f", "1/3", "2/3", 0.0606], ["Mn", "2a", 0, 0, 0], ["Al", "6h", 0.8313, 0.6626, 0.25]], "relaxed_in": "r²SCAN", "starting_structure": "a calculated one from the Open Quantum Materials Database"}, "ground_state": {"method": "r²SCAN", "program": "our DFT code", "energy_above_hull_meV_per_atom": 0, "magnetic_order": "antiferromagnetic"}, "notes_on_the_results": {"notes": ["The remaining notes are on the crystal's structure and ground state.", "A non-collinear magnetic order, of which none was calculated, is likely to be lower.", "In its magnetic order, a distortion shifts atoms by up to 0.03 Å, which is averaged out in the structure that is given."]}, "run_times": {"this_property": ["Our DFT code, r²SCAN single point with Bader charges (24 atoms, 224 k-points, spin-polarised): 43 s on 16 vCPUs (AMD EPYC)."]}}